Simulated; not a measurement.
{"formula": "YPtAgAu", "space_group": "F-43m", "property": "orbital make-up of the electronic states", "method": {"name": "r²SCAN, with Löwdin's projections of the states", "program": "our DFT code", "known_error": "In our tests on 61 crystals, our DFT code and VASP agreed within 0.05 eV on a centre and 1 point on a share nine times in ten, but another choice of orbitals often changes a share by 10 to 60% of itself, and typically moves a centre by 0.1 eV, or by 0.3 for an early metal's d and 0.7 for a metal's p."}, "notes": ["Our DFT code projects the states on free atoms' orbitals, made orthogonal by Löwdin's method, and our own script averages over energy, so counts and shares are approximate.", "A shell's centre is the mean energy of the middle 80% of its filled states, over all its element's atoms, and its marks are the means around their 10% and 90% points. Its count includes its share of the bonds, so a formally empty shell has one too.", "Energies are from the Fermi level, and states are counted down to −12 eV, or −17 for Y 4d. A shell may have gaps between its marks, so its centre is a mean and needn't be a level. Weight in a distant band can pull a mark far out, and the centre too.", "Densities of states are of both spins, and are converged to about 5%, except beside narrow peaks and in dips. Those at the Fermi level are averaged over about 0.1 eV, so beside a steep edge they take in its tail.", "The d shell of Y is wide enough to take in part of the neighbours' states, so its weight in the filled states and at the Fermi level can be too high.", "These states are calculated without spin–orbit coupling, which would split Au 5d and Pt 5d."], "caution": "Some of these results are doubtful; see the notes after them.", "values": {"filled_shells": {"Y 4d": {"electrons_per_atom": 2.1, "centre_eV": -3.14, "lower_mark_eV": -5.7, "upper_mark_eV": -0.5}, "Pt 5d": {"electrons_per_atom": 9.2, "centre_eV": -2.65, "lower_mark_eV": -4.6, "upper_mark_eV": -1.7}, "Ag 4d": {"electrons_per_atom": 9.8, "centre_eV": -4.62, "lower_mark_eV": -5.7, "upper_mark_eV": -2.9}, "Au 5d": {"electrons_per_atom": 9.6, "centre_eV": -4.78, "lower_mark_eV": -5.7, "upper_mark_eV": -3.3}}, "states_at_the_fermi_level_per_eV_per_atom": 0.32, "mean_states_per_eV_per_atom_in_ranges_from_the_fermi_level": {"−1.5 to 0 eV": 0.37, "−0.3 to 0 eV": 0.32, "0 to 0.3 eV": 0.34, "0 to 1.5 eV": 0.45}, "shares_at_the_fermi_level_percent": {"Y 4d": 38, "Pt 5d": 16, "Au 5d": 4, "Ag 4d": 2, "the rest": 40}, "states_at_the_fermi_level_per_eV_per_atom_of_its_element": {"Y 4d": 0.49, "Pt 5d": 0.2, "Ag 4d": 0.028, "Au 5d": 0.051}}, "structure": {"cell": {"a": 6.777}, "sites": [["Y", "4a", 0, 0, 0], ["Pt", "4c", 0.25, 0.25, 0.25], ["Ag", "4b", 0.5, 0.5, 0.5], ["Au", "4d", 0.75, 0.75, 0.75]], "relaxed_in": "r²SCAN", "starting_structure": "a calculated one from the Alexandria database"}, "ground_state": {"method": "r²SCAN", "program": "our DFT code", "energy_above_hull_meV_per_atom": 114, "magnetic_order": "none"}, "notes_on_the_results": {"notes": ["Within 1.5 eV of the Fermi level the density of states, per eV and atom and averaged over about 0.1 eV, is highest (0.53) at +1.40 eV. Within 1.5 eV of the Fermi level it is lowest (0.32) at the Fermi level.", "The rest of the states lies in shells that aren't named, such as most elements' outer s, or in no orbital, as between the atoms. At the Fermi level it is so large that the named shells are a poor description. Most metals' empty p shells aren't projected on, so their neighbours' counts and shares take in part of that weight."]}, "run_times": {"this_property": ["Our DFT code, r²SCAN single point with density of states (4 atoms, 9×9×9 k-mesh, 17×17×17 k-mesh for the density of states): 16 s on 4 vCPUs (AMD EPYC)."]}}